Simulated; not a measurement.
{"formula": "Ba4NpHf3O12", "space_group": "Im-3m", "property": "magnetic ground state among collinear orders", "method": {"name": "r²SCAN+U (U = 1 eV on Np)", "program": "dft", "known_error": "Our tests don't give its error for the magnetic order of a compound of Np or Pu, and it can choose the wrong order, or give one to a crystal that really has none."}, "notes": ["The moments are spins alone, and a site's is that within a sphere whose radius is about 0.4 of its atom's shortest bond.", "The values with spin–orbit coupling rest on a further run, with no atom moved and the spins started along c. All the others leave it out. A small change in an actinide's spin doesn't show that the coupling matters little.", "The moments on neptunium are the spins alone, without the orbital moment, which opposes the spin and is usually as large or larger. The real moments on neptunium, and their order, may be quite different, or they may vanish.", "With spin–orbit coupling a gap in r²SCAN+U is usually too narrow, so it needn't be nearer the real one than the gap without."], "caution": "Some of these results are doubtful; see the notes after them.", "structure": {"cell": {"a": 8.488}, "sites": [["Ba", "8c", 0.25, 0.25, 0.25], ["Np", "2a", 0, 0, 0], ["Hf", "6b", 0, 0.5, 0.5], ["O", "12d", 0.25, 0, 0.5], ["O", "12e", 0.2591, 0, 0]], "relaxed_in": "r²SCAN+U (U = 1 eV on Np)", "starting_structure": "a calculated one from the Alexandria database"}, "values": {"magnetic_order": "antiferromagnetic", "kind_of_order_is_decided_in_this_method": true, "net_moment_μB_per_formula_unit": 0.0, "site_moments_μB": {"Np": [2.55, -2.55]}, "with_spin_orbit": {"sizes_of_spin_moments_μB": {"Np": 2.42}}, "without_it_on_the_same_k_points": {"sizes_of_spin_moments_μB": {"Np": 2.55}}, "list_of_orders": [{"order": "the ground state's order (spins opposed in half of the Np–Np pairs at 7.35 Å)", "energy_meV_per_magnetic_atom": -0.5}, {"order": "parallel spins", "energy_meV_per_magnetic_atom": 0}, {"order": "spins opposed in all of the Np–Np pairs at 7.35 Å", "energy_meV_per_magnetic_atom": 0.6}, {"order": "no moments", "energy_meV_per_magnetic_atom": 2589}]}, "ground_state": {"method": "r²SCAN+U", "program": "dft", "energy_above_hull_meV_per_atom": 25}, "notes_on_the_results": {"notes": ["By their coarse meshes of k-points, the list's energies can be several meV off.", "Spins are opposed in half of the Np–Np pairs at 7.35 Å and in 2/3 at 8.49 Å. The spins form alternating (110) layers, 6.0 Å apart. With its spins parallel, the net moment is 3.00 μB per formula unit, which counts the spin outside the spheres too. The spins lie 7.4 Å or more apart and hardly couple, so they would be paramagnetic at all but the lowest temperatures.", "This is the lowest state found from four collinear starts. The list's distances and energies, per Np, are from rougher runs with fewer k-points, on the structure relaxed from parallel spins. With the full k-points, and relaxed only where that promised a gain, this state lies 0.6 meV per Np below parallel spins. Relaxing this order promised next to no gain, so its structure is the one to which the parallel start relaxed. In the list, the state at +2589 is a metal.", "The electrons with a U may settle in several states, and this is the lowest that a search found in this cell. A run that starts from free atoms' orbitals, with high parallel spins, ends instead in a metal. That lies 53 meV per atom above the lowest state that a search of the orbitals finds, with both on a starting guess that a learned potential had relaxed and DFT hadn't.", "The ground state's band edges weren't searched for again with spin–orbit coupling, so its gap with that may be too wide."]}}